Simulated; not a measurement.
{"formula": "CaRuGa5", "space_group": "P4/mmm", "property": "electric field gradients and quadrupole couplings", "method": {"name": "r²SCAN", "program": "dft", "known_error": "In our tests on 74 crystals, 83 quadrupole couplings of various elements lay typically 10% from the measured ones, and within 25% four times in five, though small ones can be far off."}, "notes": ["The gradients are for atoms at rest. Vzz is the tensor's principal value of largest size. A coupling is the size of eQVzz/h, for the isotope's tabulated quadrupole moment Q (Stone, IAEA, INDC(NDS)-0833, 2021). A site's number counts its element's sites in the structure's order."], "caution": "Some of these results are doubtful; see the notes after them.", "structure": {"cell": {"a": 4.329, "c": 6.8}, "sites": [["Ca", "1a", 0, 0, 0], ["Ru", "1b", 0, 0, 0.5], ["Ga", "1c", 0.5, 0.5, 0], ["Ga", "4i", 0, 0.5, 0.3049]], "relaxed_in": "r²SCAN", "starting_structure": "a calculated one from the Alexandria database"}, "values": {"sites": {"Ca": {"Vzz_1e21_V_per_m2": -0.76, "asymmetry": 0.0, "isotope": "43Ca", "quadrupole_coupling_size_MHz": 0.749, "highest_NQR_line_MHz": 0.16}, "Ru": {"Vzz_1e21_V_per_m2": null}, "Ga1": {"Vzz_1e21_V_per_m2": 3.37, "asymmetry": 0.0, "Vzz_axis": "along c", "isotope": "69Ga", "quadrupole_coupling_size_MHz": 13.9, "highest_NQR_line_MHz": 6.97}, "Ga2": {"Vzz_1e21_V_per_m2": 11.5, "asymmetry": 0.87, "Vzz_axis": "at right angles to c", "isotope": "69Ga", "quadrupole_coupling_size_MHz": 47.6, "highest_NQR_line_MHz": 26.6}}}, "ground_state": {"method": "r²SCAN", "program": "dft", "energy_above_hull_meV_per_atom": 124, "magnetic_order": "none"}, "notes_on_the_results": {"notes": ["In 10²¹ V/m², Vzz comes out as −0.18 (asymmetry 0.00) at Ru. That isn't given as a value, since it changes much with the k-points.", "By Löwdin's projections, Ga1's p orbital along the axis of Vzz holds 0.65 electrons, and the two across it 0.72 each on average; Ga2's p orbital along the axis of Vzz holds 0.51 electrons, and the two across it 0.72 each on average. These counts move charge from anions to cations, so they compare only between sites with like neighbours, and to about 0.03 electron. In our tests such counts followed large changes of a gradient, but not always those of about 10%.", "At Ca, a coarser mesh of k-points may change the gradient by up to a quarter, or by 0.04 × 10²¹ V/m² where it is small.", "Where the asymmetry is near 1, Vzz's sign and axis say little."]}, "run_times": {"this_property": ["r²SCAN single point with electric field gradients (7 atoms, 3,072 k-points): 9 s on 16 vCPUs (AMD EPYC).", "r²SCAN single point with electric field gradients (7 atoms, 1,440 k-points): 22 s on 4 vCPUs (Intel Xeon).", "r²SCAN single point (7 atoms, 640 k-points): 29 s on 4 vCPUs (Intel Xeon).", "Together these used 5.8 vCPU-minutes."]}}